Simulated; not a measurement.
{"formula": "Sc3GaS2", "space_group": "Immm", "property": "Bader charges", "method": {"name": "r²SCAN, with Bader's analysis of the density", "program": "our DFT code", "known_error": "In our tests on over 100 crystals, our DFT code's and VASP's mean charges of an element differed by 0.01 e in the median, and by about 0.3 e at most, in perchlorates, where our DFT code's match a calculation with all the electrons."}, "notes": ["A Bader charge is not an oxidation state: in a salt it's usually smaller, and in an alloy it also counts how the atoms share the space.", "Our own script averages the atoms' charges, and gives any maximum of the density on a bond between two like atoms of a non-metal or metalloid to those atoms.", "Electrons between the atoms, as in an electride, count as an atom's unless the density has a maximum there."], "values": {"mean_charges_e": {"Sc": 1.6, "Ga": -1.7, "S": -1.55}, "mean_basin_volumes_Å3": {"Sc": 11.2, "Ga": 28.6, "S": 25.1}}, "structure": {"cell": {"a": 3.632, "b": 5.341, "c": 11.6}, "sites": [["Sc", "2a", 0, 0, 0], ["Sc", "4i", 0, 0, 0.3267], ["Ga", "2d", 0.5, 0, 0.5], ["S", "4j", 0.5, 0, 0.1666]], "relaxed_in": "r²SCAN", "starting_structure": "a calculated one from the Alexandria database"}, "ground_state": {"method": "r²SCAN", "program": "our DFT code", "energy_above_hull_meV_per_atom": 38, "magnetic_order": "none"}, "run_times": {"this_property": ["Our DFT code, r²SCAN single point with Bader charges (6 atoms, 960 k-points): 22 s on 4 vCPUs (AMD EPYC)."]}}